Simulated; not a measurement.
{"formula": "SrP2O6", "space_group": "C2/c", "property": "refractive index and optical absorption", "method": {"name": "r²SCAN by independent particles, moved to HSE06's gap, without excitons, local fields, phonons or spin–orbit coupling", "program": "dft", "known_error": "In our tests on 54 crystals with direct gaps over 1.2 eV, it missed the refractive index measured below the gap by 3% on average, while Abbe numbers were about a quarter too high, and absorption near the edge was often only half the measured."}, "notes": ["The onsets share the error of HSE06's gap. In our tests on 19 crystals other than halides to which it gave over 6 eV, HSE06 missed the measured gap, mostly an edge of absorption, by 0.65 eV on average, and was usually too narrow.", "The remaining notes are on the crystal's structure and ground state.", "The gap in r²SCAN is typically 20 to 30% too narrow, by our tests."], "values": {"refractive_index_at_long_wavelengths": 1.57, "electronic_permittivity": 2.46, "refractive_index_at_589_nm": 1.58, "refractive_index_at_589_nm_by_polarisation": {"nearly perpendicular to the ab plane": 1.56, "along b": 1.59, "at 3° from a": 1.59}, "birefringence_at_long_wavelengths": 0.031, "birefringence_at_589_nm": 0.032, "abbe_number": 81, "onset_of_direct_absorption_at_1_per_μm_eV": 8.24, "onset_above_band_gap_eV": 0.65, "onset_of_direct_absorption_at_10_per_μm_eV": 9.04, "direct_absorption_at_589_nm_per_μm": 0, "efficiency_of_an_ideal_solar_cell_0.5_μm_thick_by_direct_absorption_percent": 0.0}, "measured": ["Measured on Sr(PO3)2 (amorphous): refractive index 1.5614 (at 546 nm).", "Measured on Sr(PO3)2 (amorphous): refractive index 1.5614 (at 546 nm, metaphosphate glass)."], "structure": {"cell": {"a": 10.618, "b": 10.648, "c": 4.601, "beta": 97.13}, "sites": [["Sr", "4e", 0, 0.1413, 0.25], ["P", "8f", 0.2277, 0.4177, 0.1731], ["O", "8f", 0.1293, 0.0847, 0.7742], ["O", "8f", 0.1555, 0.3047, 0.2335], ["O", "8f", 0.1819, 0.4619, 0.846]], "relaxed_in": "r²SCAN", "starting_structure": "a calculated one from the Alexandria database"}, "ground_state": {"method": "r²SCAN", "program": "dft", "energy_above_hull_meV_per_atom": 22, "magnetic_order": "none"}, "notes_on_the_results": {"notes": ["Every transition is moved up by 1.14 eV, which makes the least direct gap 7.59 eV, as in HSE06. That is also its band gap.", "The transition across r²SCAN's least direct gap, at Γ, is weak: its Kane energy 2|p|²/m is 0.18 eV, as a mean over polarisations. The first transition at that point whose mean Kane energy is 1 eV or more lies 1.13 eV higher.", "Direct absorption that is under 1 per μm, but can still matter in a thick piece, begins at the least direct gap of 7.59 eV.", "Some polarisation reaches 1 per μm at 8.10 eV, and at 8.69 eV all of them do, a spread of 0.59 eV. The first polarisation lies at 21° from a and the last along b, 90° apart.", "Up to 15 eV, the mean ε₂, smoothed by 0.1 eV, has peaks of 3.2 at 11.0 eV and 2.8 at 13.4 eV.", "The remaining notes are on the crystal's structure and ground state.", "The crystal lies 22 meV per atom above another structure of this formula, a measured one (COD 8104077) in space group P2_1/c."]}, "run_times": {"this_property": ["HSE06 single point with band energies (18 atoms, 24 k-points, bands at 2 k-points): 14 s on 16 vCPUs (AMD EPYC).", "r²SCAN single point with independent-particle optics (18 atoms, 72 k-points, 36-point k-mesh for the optics, 125 bands, k·p interpolation between the k-points): 61 s on 4 vCPUs (AMD EPYC).", "r²SCAN single point with independent-particle optics (18 atoms, 72 k-points, 1 k-point for the optics, 48 empty bands): 21 s on 4 vCPUs (AMD EPYC).", "Together these used 9.2 vCPU-minutes."]}}